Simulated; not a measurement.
{"material": "amorphous SiO₂/largely crystalline HfO₂ with an oxide layer of 50% Pm and 50% Sm, at 10.9×10¹⁴ cations/cm²", "family": "thinner and thicker dipole layers between amorphous silica and largely crystalline hafnia", "design": {"dopant": "Pm", "codopant": "Sm", "share": 50, "cations": 12}, "added_cations_1e14_per_cm2": {"Pm": 5.44, "Sm": 5.44}, "method": "Learned potentials made this structure. NEP89 quenched the two films, and PET-MAD relaxed them, and then, with every mass set to 25 u, melted the middle of the stack at 5000 K, held it at 3200 K for 4.5 ps, cooled it to 1400 K in 9 ps and then to 100 K, and relaxed it. r²SCAN in our DFT code at 500 eV (PAW, Γ point, dipole correction) then relaxed it for up to 12 steps, towards 0.12 eV/Å. Atoms tagged 0 stayed where the potentials put them, and those tagged 2 moved as one body. The undoped stacks' and crystalline oxides' values were calculated beforehand in our DFT code, with the same PAW files. A threshold shift is the vacuum step of a blank, which is the same stack with a layer of HfO₂, less this stack's. The learned potential is poor for open 4f shells, so it melted La in place of Pm, and only the DFT relaxation tells the two apart. There Pm is trivalent, with its 4f electrons held in the core, so their levels are left out of the gap. The learned potential is poor for open 4f shells, so it melted Y in place of Sm, and only the DFT relaxation tells the two apart. There Sm is trivalent, with its 4f electrons held in the core, so their levels are left out of the gap. The blank's layer has as many cations as this one. What HSE06 adds to the blank is taken from a blank with eight. No cell was tested for whether bonds still join the silica to the hafnia.", "check_against_measurements": "At this dose the method failed its check. With La, Al and Y, mean shifts from the blank were 0.37 V off, where predicting no shift gives 0.29, though the three came out in the measured order. From the stack with no layer, which wasn't the check's zero, they were 0.20 V off. The measured values were interpolated or scaled from other doses, and the other elements and quantities are unchecked at this one. No measured shift was compared for Pm. No measured shift was compared for Sm.", "limits": "There is no silicon channel, gate metal or fixed charge, and the layer was put at the interface by hand. The potentials have no explicit long-range electrostatics. PET-MAD's energies favour large dipoles more than r²SCAN's do, so it probably exaggerates differences between layers. The slab's free faces can set its gap. The melt's height is fixed by an assumed volume for each oxide, which the added thickness mostly repeats.", "note": "This is one small glass. Its step scatters from glass to glass by 0.6 to 1.2 V, depending on the layer, so only the mean of many is a prediction. A state's shares are as our DFT code divides it among the atoms, and another division would give other shares.", "caution": "Some of these results are doubtful; see the notes after them.", "zero_of_the_shifts": "The blank only adds HfO₂ to HfO₂, which should shift nothing, yet its vacuum step lies 0.41 ± 0.05 V from that of the stack with no layer, for an unknown cause. So the zero of these shifts is unsure by about that much, and those from the blank were mostly more negative than the measured ones.", "threshold_shift_of_all_cells_V": {"mean": -0.766, "standard_error": 0.071, "cells": 128, "mean_from_the_stack_with_no_layer": -0.356}, "r2SCAN": {"vacuum_step_hafnia_less_silica_eV": -1.051, "slab_gap_eV": 3.856, "highest_filled_state_shares": {"O": 0.94, "Si": 0.0, "Hf": 0.0, "Pm": 0.02, "Sm": 0.03}, "lowest_empty_state_shares": {"O": 0.41, "Si": 0.0, "Hf": 0.58, "Pm": 0.0, "Sm": 0.0}, "threshold_shift_V": 0.49, "largest_force_left_eV_per_angstrom": 0.085, "dopants": {"Pm": {"effective_coordination_number": 5.36, "oxygen_bond_angstrom": 2.348, "share_of_its_oxygens_on_Si": 0.42, "share_of_its_oxygens_on_Hf": 0.46}, "Sm": {"effective_coordination_number": 5.93, "oxygen_bond_angstrom": 2.345, "share_of_its_oxygens_on_Si": 0.32, "share_of_its_oxygens_on_Hf": 0.54}}, "Si_O_Si_bridges": 41, "oxygens_on_one_Si": 14, "O_O_bonds": 0}, "structure_from_the_learned_potentials": {"cell_angstrom": [10.5, 10.5, 31.0], "elements": "O O Si Si Si O O O Si O O Si O O Si O Si O Si Si O O O O O Si O Si O O O O Si O Si Si O O Si O O O O Si O O O O O O Si O O Si O O O O O O Si O Si O Si Si O O O Si Si O O O O O O O Hf O O Hf O Hf O Hf Hf O Hf O Hf Hf O O Hf O O O Hf O O O O O O Hf O O Hf O O Hf O O Hf O Hf O Hf O Hf Hf Hf O Hf O Hf O O O Hf O O O O O O O O O Hf O O Hf Pm O O O O O O O Sm O Pm O O Pm O Sm O O O Pm Sm O O O Sm Sm Pm O Sm Pm", "tags": "111000111001100110111010000111100000001000100111101011110011111010111000221111211121221112211211222122211221112111112111122122111212121122111112111111111111111111111111111111", "positions_angstrom": [[5.981, 9.681, 10.89], [8.856, 2.437, 11.925], [0.637, 5.893, 11.375], [5.177, 0.056, 7.013], [10.236, 8.836, 7.399], [8.065, 0.122, 8.712], [3.254, 2.836, 12.733], [2.14, 10.069, 10.525], [7.374, 2.797, 11.466], [1.141, 4.42, 7.793], [4.697, 5.555, 5.833], [3.634, 2.502, 11.186], [0.019, 1.044, 9.835], [2.021, 5.082, 5.428], [1.091, 3.98, 6.226], [3.015, 7.718, 11.681], [5.406, 9.398, 12.379], [6.965, 6.523, 6.976], [9.351, 10.362, 9.726], [4.706, 4.752, 9.603], [1.356, 6.205, 9.878], [5.476, 10.496, 8.576], [8.124, 6.582, 9.469], [4.266, 1.364, 6.614], [8.49, 2.088, 6.984], [3.159, 6.142, 5.958], [2.283, 10.496, 5.643], [5.713, 0.547, 10.076], [9.823, 5.066, 10.881], [2.138, 2.24, 10.537], [4.818, 6.134, 10.463], [9.384, 10.019, 6.603], [2.674, 8.983, 6.156], [4.204, 9.258, 6.734], [2.622, 1.268, 6.626], [8.585, 3.684, 6.64], [8.774, 4.814, 7.82], [2.877, 6.382, 7.546], [1.658, 0.914, 9.714], [6.706, 0.15, 6.407], [2.934, 7.616, 5.274], [1.292, 8.655, 6.988], [1.322, 9.533, 12.937], [8.154, 0.487, 7.134], [1.854, 2.555, 6.048], [8.995, 9.981, 11.23], [3.182, 4.483, 9.188], [6.532, 3.017, 12.866], [4.773, 3.551, 10.69], [9.471, 7.399, 7.206], [6.012, 3.844, 17.16], [7.084, 4.106, 6.049], [7.718, 6.12, 12.1], [2.084, 3.835, 13.404], [6.823, 1.649, 10.435], [1.64, 4.914, 12.247], [10.009, 3.853, 5.793], [5.543, 4.683, 8.196], [3.893, 9.908, 12.647], [0.128, 7.094, 12.346], [8.273, 5.476, 10.707], [4.331, 5.723, 13.131], [2.537, 9.282, 11.929], [2.164, 1.002, 8.186], [4.342, 6.761, 11.908], [2.068, 5.464, 8.609], [0.809, 2.903, 13.833], [4.348, 1.122, 10.742], [7.38, 4.144, 10.501], [8.352, 6.4, 7.839], [6.032, 5.204, 6.723], [10.206, 9.215, 8.98], [9.484, 3.293, 24.081], [1.978, 10.154, 23.462], [8.024, 10.202, 21.767], [4.684, 6.845, 20.226], [7.205, 2.692, 19.654], [10.149, 5.186, 22.056], [3.42, 8.554, 23.911], [2.9, 5.241, 17.546], [7.704, 7.376, 20.239], [8.788, 8.986, 19.824], [10.062, 8.637, 25.726], [5.68, 3.598, 22.348], [2.008, 1.559, 25.387], [3.189, 1.517, 23.724], [9.173, 10.139, 16.214], [5.038, 5.597, 22.838], [0.458, 2.066, 18.621], [4.237, 3.336, 23.877], [8.795, 1.374, 23.876], [0.73, 10.458, 21.724], [2.859, 8.119, 21.895], [6.919, 4.71, 24.621], [6.036, 10.338, 22.697], [4.563, 0.295, 19.314], [9.874, 6.987, 23.84], [7.321, 7.7, 25.652], [6.046, 6.574, 24.7], [7.705, 0.114, 19.347], [9.989, 10.129, 23.586], [1.613, 3.509, 23.587], [2.089, 8.605, 25.541], [7.248, 2.122, 22.593], [8.281, 4.955, 15.07], [0.735, 6.88, 25.301], [1.832, 6.769, 23.602], [4.729, 1.298, 22.024], [8.028, 4.552, 19.625], [2.106, 1.757, 21.95], [2.001, 4.984, 25.61], [3.42, 1.664, 20.253], [9.107, 8.742, 17.893], [3.318, 8.401, 18.319], [8.407, 1.468, 20.714], [5.629, 9.09, 21.145], [8.828, 5.197, 23.842], [10.481, 8.563, 21.162], [0.825, 3.522, 21.643], [2.851, 7.983, 15.241], [1.068, 6.82, 21.632], [3.132, 5.13, 23.902], [0.62, 3.342, 25.281], [4.854, 3.135, 18.108], [8.491, 8.497, 24.247], [10.004, 1.377, 25.569], [6.165, 7.067, 21.529], [2.291, 1.459, 18.163], [1.412, 6.316, 19.725], [7.488, 10.29, 24.245], [0.828, 5.61, 17.821], [10.025, 5.168, 25.622], [1.866, 3.243, 19.908], [5.505, 8.345, 23.464], [7.552, 6.905, 23.19], [4.333, 1.21, 16.054], [4.05, 6.72, 24.962], [4.416, 10.478, 24.149], [10.026, 1.714, 22.206], [8.994, 1.02, 14.61], [3.829, 8.895, 20.102], [4.479, 3.46, 20.797], [7.048, 4.92, 21.366], [0.796, 10.227, 25.175], [2.862, 9.864, 16.703], [9.382, 5.5, 18.47], [9.696, 3.19, 20.077], [2.36, 10.307, 20.51], [5.191, 4.198, 15.792], [0.679, 9.761, 15.882], [5.535, 7.782, 12.402], [0.707, 3.633, 17.284], [3.155, 3.074, 16.626], [6.749, 5.014, 18.039], [8.12, 6.773, 16.55], [7.099, 2.714, 16.71], [6.498, 9.922, 13.409], [10.397, 1.088, 12.656], [2.614, 4.418, 14.814], [3.963, 6.202, 15.484], [10.209, 0.519, 19.969], [9.738, 1.358, 17.255], [2.35, 5.081, 21.831], [9.524, 3.16, 15.542], [6.244, 1.073, 18.098], [0.248, 6.504, 16.225], [6.12, 6.703, 15.31], [7.129, 10.425, 16.438], [6.516, 5.124, 13.794], [3.464, 5.143, 19.74], [6.252, 1.309, 14.719], [9.013, 8.463, 14.851], [0.798, 7.96, 14.572], [8.301, 8.289, 12.666]]}, "structure_after_r2SCAN": {"cell_angstrom": [10.5, 10.5, 31.0], "elements": "O O Si Si Si O O O Si O O Si O O Si O Si O Si Si O O O O O Si O Si O O O O Si O Si Si O O Si O O O O Si O O O O O O Si O O Si O O O O O O Si O Si O Si Si O O O Si Si O O O O O O O Hf O O Hf O Hf O Hf Hf O Hf O Hf Hf O O Hf O O O Hf O O O O O O Hf O O Hf O O Hf O O Hf O Hf O Hf O Hf Hf Hf O Hf O Hf O O O Hf O O O O O O O O O Hf O O Hf Pm O O O O O O O Sm O Pm O O Pm O Sm O O O Pm Sm O O O Sm Sm Pm O Sm Pm", "tags": "111000111001100110111010000111100000001000100111101011110011111010111000221111211121221112211211222122211221112111112111122122111212121122111112111111111111111111111111111111", "positions_angstrom": [[6.202, 9.847, 10.869], [8.983, 2.465, 11.649], [0.668, 5.96, 11.267], [5.177, 0.056, 7.013], [10.236, 8.836, 7.399], [8.065, 0.122, 8.712], [3.325, 2.914, 12.711], [2.318, 10.011, 10.351], [7.478, 2.808, 11.312], [1.141, 4.42, 7.793], [4.697, 5.555, 5.833], [3.694, 2.531, 11.177], [0.09, 1.007, 9.843], [2.021, 5.082, 5.428], [1.091, 3.98, 6.226], [3.029, 7.735, 11.71], [5.547, 9.397, 12.274], [6.965, 6.523, 6.976], [9.372, 10.371, 9.724], [4.68, 4.776, 9.575], [1.389, 6.296, 9.809], [5.476, 10.496, 8.576], [8.139, 6.643, 9.438], [4.266, 1.364, 6.614], [8.49, 2.088, 6.984], [3.159, 6.142, 5.958], [2.283, 10.496, 5.643], [5.793, 0.638, 10.012], [9.883, 5.093, 10.773], [2.174, 2.179, 10.6], [4.751, 6.192, 10.354], [9.384, 10.019, 6.603], [2.674, 8.983, 6.156], [4.204, 9.258, 6.734], [2.622, 1.268, 6.626], [8.585, 3.684, 6.64], [8.774, 4.814, 7.82], [2.877, 6.382, 7.546], [1.723, 0.882, 9.706], [6.706, 0.15, 6.407], [2.934, 7.616, 5.274], [1.292, 8.655, 6.988], [1.429, 9.727, 12.752], [8.154, 0.487, 7.134], [1.854, 2.555, 6.048], [9.058, 10.035, 11.247], [3.157, 4.449, 9.181], [6.665, 2.826, 12.738], [4.798, 3.615, 10.688], [9.471, 7.399, 7.206], [6.304, 3.76, 16.842], [7.084, 4.106, 6.049], [7.902, 6.286, 12.042], [2.146, 3.947, 13.3], [6.858, 1.825, 10.169], [1.687, 5.003, 12.138], [10.009, 3.853, 5.793], [5.543, 4.683, 8.196], [4.044, 9.937, 12.502], [0.159, 7.195, 12.168], [8.348, 5.568, 10.67], [4.485, 5.764, 13.053], [2.666, 9.346, 11.814], [2.164, 1.002, 8.186], [4.39, 6.792, 11.84], [2.068, 5.464, 8.609], [0.906, 2.954, 13.711], [4.438, 1.185, 10.711], [7.375, 4.284, 10.576], [8.352, 6.4, 7.839], [6.032, 5.204, 6.723], [10.206, 9.215, 8.98], [9.914, 3.004, 23.663], [2.408, 9.864, 23.044], [8.483, 9.902, 21.378], [5.152, 6.617, 19.784], [7.612, 2.514, 19.293], [10.55, 4.914, 21.651], [3.85, 8.264, 23.493], [3.214, 5.068, 17.234], [8.143, 7.062, 19.869], [9.159, 8.746, 19.529], [10.492, 8.348, 25.308], [6.124, 3.32, 21.964], [2.439, 1.269, 24.969], [3.62, 1.228, 23.306], [9.52, 10.015, 16.002], [5.445, 5.329, 22.418], [0.82, 1.851, 18.251], [4.668, 3.046, 23.459], [9.225, 1.085, 23.459], [1.143, 10.176, 21.31], [3.308, 7.817, 21.468], [7.349, 4.42, 24.204], [6.453, 10.045, 22.279], [4.888, -0.007, 18.875], [10.305, 6.698, 23.422], [7.751, 7.411, 25.234], [6.476, 6.284, 24.283], [8.079, -0.104, 19.029], [10.419, 9.839, 23.168], [2.043, 3.22, 23.17], [2.52, 8.316, 25.123], [7.665, 1.829, 22.174], [8.608, 4.861, 14.862], [1.165, 6.59, 24.883], [2.262, 6.48, 23.184], [5.115, 0.938, 21.599], [8.412, 4.366, 19.263], [2.504, 1.458, 21.544], [2.431, 4.695, 25.192], [3.776, 1.355, 19.856], [9.428, 8.561, 17.59], [3.893, 8.105, 17.761], [8.818, 1.246, 20.313], [6.051, 8.829, 20.711], [9.258, 4.908, 23.424], [10.883, 8.289, 20.78], [1.226, 3.25, 21.253], [3.249, 8.137, 14.844], [1.473, 6.56, 21.246], [3.562, 4.841, 23.484], [1.05, 3.052, 24.864], [5.152, 3.038, 17.786], [8.921, 8.207, 23.829], [10.434, 1.087, 25.151], [6.57, 6.806, 21.142], [2.638, 1.212, 17.776], [1.766, 6.087, 19.345], [7.918, 10.001, 23.827], [1.178, 5.41, 17.471], [10.455, 4.878, 25.204], [2.255, 2.95, 19.53], [5.935, 8.056, 23.046], [7.981, 6.632, 22.783], [4.736, 1.039, 15.716], [4.48, 6.431, 24.544], [4.846, 10.188, 23.731], [10.447, 1.438, 21.805], [9.258, 0.97, 14.365], [4.268, 8.601, 19.616], [4.893, 3.11, 20.466], [7.47, 4.664, 21.036], [1.226, 9.937, 24.757], [3.264, 9.803, 16.379], [9.712, 5.215, 18.014], [10.097, 2.962, 19.712], [2.765, 9.976, 20.091], [5.449, 4.175, 15.519], [1.044, 9.746, 15.735], [5.629, 7.801, 12.163], [1.056, 3.413, 16.91], [3.433, 2.943, 16.164], [7.061, 4.888, 17.756], [8.527, 6.628, 16.282], [7.387, 2.655, 16.322], [6.637, 9.77, 13.372], [10.524, 1.185, 12.477], [2.694, 4.593, 14.658], [4.296, 6.368, 15.524], [10.626, 0.268, 19.579], [9.884, 1.29, 17.046], [2.742, 4.8, 21.428], [9.74, 3.042, 15.401], [6.598, 0.917, 17.75], [0.612, 6.48, 16.009], [6.514, 6.715, 15.173], [7.501, 10.283, 16.121], [6.719, 5.068, 13.614], [3.924, 4.839, 19.359], [6.663, 1.197, 14.474], [9.313, 8.376, 14.694], [1.124, 7.903, 14.283], [8.448, 8.353, 12.638]]}, "notes_on_the_results": {"known_limit": "Where our DFT code holds a lanthanide's 4f shell in the core, it uses pslibrary's PAW files with an added f projector. That projector was set by agreement with VASP, so a repeat in VASP isn't wholly independent. "}, "run_times": ["melt and quench of 2 cells with the learned potential PET-MAD, 64 runs (174 atoms): 3,325 to 5,804 s each on 4 vCPUs (AMD EPYC, Intel Xeon).", "r²SCAN relaxation in our DFT code, 128 runs (174 atoms): 193 to 1,130 s each on 16 vCPUs (AMD EPYC, Intel Xeon).", "HSE06 single point in our DFT code, 4 runs (174 atoms): 570 to 1,102 s each on 16 vCPUs (AMD EPYC, Intel Xeon)."]}